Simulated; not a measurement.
{"formula": "V2FePt", "space_group": "P4/mmm", "property": "a calculation that gave no result", "of": {"calculation": "the spins' linear response", "settings": {"transition": "Néel", "functional": "r2SCAN"}}, "method": {"name": "the spins' linear response, for the crystal as relaxed in r²SCAN", "program": "dft"}, "notes": ["The remaining notes are on the crystal's structure and ground state.", "r²SCAN puts the magnetic metals Cr, Fe and Co too low in energy beside many of their compounds, so one that has been made can seem unstable, most of all where that element is among its competing phases.", "r²SCAN can give a metal moments that are too large, or that the real one lacks, and can choose the wrong order."], "structure": {"cell": {"a": 2.722, "c": 7.013}, "sites": [["V", "2g", 0, 0, 0.2235], ["Fe", "1c", 0.5, 0.5, 0], ["Pt", "1d", 0.5, 0.5, 0.5]], "relaxed_in": "r²SCAN", "starting_structure": "a calculated one from the Alexandria database"}, "ground_state": {"method": "r²SCAN", "program": "dft", "energy_above_hull_meV_per_atom": 185, "magnetic_order": "antiferromagnetic"}, "notes_on_the_results": {"notes": ["The calculation in r²SCAN gave no ordering temperature. The response couldn't be completed, as happens where a moment dies on the finer mesh or the state is unstable, so there are no values."]}, "run_times": {"this_calculation": ["r²SCAN single point (8 atoms, 147 k-points, spin-polarised, light settings): 8 s on 4 vCPUs (AMD EPYC).", "r²SCAN single point with exchange couplings, stopped by an error (8 atoms, 1,125 k-points, spin-polarised): 11 min on 16 vCPUs (AMD EPYC).", "Together these used 3.0 vCPU-hours."]}}